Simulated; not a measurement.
{"formula": "MgZn3Se4", "space_group": "P-43m", "property": "a dopant's or impurity's charge states, levels and formation energy", "of": {"defect": "Hf on Mg's site"}, "series": ["Guests on Mg's site in MgZn3Se4 (P-43m)", "Hf on Mg's site in different crystals"], "results": {"r²SCAN": {"method": {"name": "r²SCAN supercell at one k-point, searched from several starting structures in PBEsol, corrected for its size, and set against HSE06's band edges, with the energies of the states that are stable or nearly so from a larger supercell of 96 atoms", "program": "VASP 6.6.1 for the supercells and the alignment of the band edges, and our DFT code for the host's permittivities, gap in HSE06 and competing phases, with our own scripts for the search, the relaxations and the size correction", "known_error": "As it's run here, against 33 measured levels of 4d and 5d metals on a site (21 in Si or Ge), this method was 0.18 eV off on average, or 14% of the gap (35% at worst), and mostly too high, where guessing mid-gap is 26% off. Any that it didn't find in the gap (5) count as at its edge. That passed our mark. The tests of the method as it's run here weren't blind: the calculation, and our rules for which values count, were refined after results on those cases had been seen, though nothing was fitted to them. Formation energies were checked only for 8 interstitial 3d metals in Si, and were 0.43 eV (16%) from measured ones on average, and mostly too low.", "formation_energies": "They are VASP's, all lowered by 0.01 eV, which is our DFT code's difference from it on single points at a charge of +2, each with its own elements. That is because VASP's PAW files here are lighter."}, "values": {"host_band_gap_in_HSE06_eV": 2.64, "stable_charges": [2, 1, 0], "further_charges_may_be_stable": true, "transition_levels": [{"charges": "+2/+1", "rests_on": "the carrier's orbital in the distorted cell without it, which avoids self-interaction", "above_valence_band_eV": 1.79, "below_conduction_band_eV": 0.85, "kind": "electron localised at the defect"}, {"charges": "+1/0", "above_valence_band_eV": null, "below_conduction_band_eV": null}], "formation_energy_with_fermi_level_at_valence_band_top_eV": {"+2": -1.66, "+1": 0.13, "0": null}, "formation_energy_with_fermi_level_in_mid_gap_eV": 0.98, "growth_for_these_energies": {"favours_the_defect": "most", "chemical_potentials_from_elements_at_0_K_eV": {"Hf": -1.25, "Mg": -1.24}, "in_equilibrium_with": ["the phases into which the crystal would decompose, in its place", "elemental Zn", "solid ZnSe from the Materials Project", "solid MgSe from the Materials Project", "solid HfSe₂ from the Materials Project"]}, "unpaired_electrons": {"+2": 0, "+1": 1}, "capture_of_a_carrier": {"charge_before": 1, "captures": "hole", "zero_phonon_line_eV": 1.79, "relaxation_energy_eV": 0.31, "mean_phonon_energy_meV": 24, "huang_rhys_factor": 13.1, "classical_barrier_to_nonradiative_capture_eV": 1.75, "emission_peak_if_radiative_eV": 1.48, "emission_width_at_300_K_eV": 0.31}}, "bader_charges": {"method": "Bader's partition of r²SCAN's density in our DFT code, on VASP's structures and spins, in units of e. They are usually much smaller than formal charges.", "by_the_cell's_charge": {"+2": {"guest": 2.07, "atom_that_it_replaces": 1.64, "nearest_neighbours": [{"element": "Se", "count": 4, "mean_charge": -0.94, "in_the_perfect_crystal": -1.04}]}}}, "second_code": {"method": "Our DFT code repeated the stable states in r²SCAN as single points on VASP's structures and spins, with its own PAW files and its own energies of the elements. It then searched each for a lower electronic state, with the spin free and the atoms held. The structures, the band edges, any change in a larger supercell and any hydrogen-like estimate are taken from the first calculation, so those aren't checked. For a localised carrier only the closed shell at its structure was repeated, since its energy is taken from that.", "levels_above_valence_band": {"(+2/+1)": {"VASP_eV": 1.79, "dft_eV": 1.78, "difference_as_percent_of_the_gap": -0.2}}, "formation_energy_from_the_elements_in_mid_gap": {"VASP_eV": 0.98, "dft_eV": 0.97, "difference_as_percent": -0.6}, "search_by_charge": {"+2": "It found no state more than 0.05 eV lower."}}}, "HSE06": {"method": {"name": "HSE06 supercell at one k-point, with the atoms relaxed from where r²SCAN left them after a search in PBEsol, and also from where the other hybrid did, and corrected for its size, with r²SCAN's changes of energy in a larger supercell of 96 atoms", "program": "Our DFT code, after the semilocal runs in VASP 6.6.1, with our own scripts for the search, the relaxations and the size correction", "known_error": "As it's run here, against 33 measured levels of 4d and 5d metals on a site (21 in Si or Ge), this method was 0.12 eV off on average, or 10% of the gap (32% at worst), and mostly too high, where guessing mid-gap is 26% off. Any that it didn't find in the gap (6) count as at its edge. That passed our mark. The tests of the method as it's run here weren't blind: the calculation, and our rules for which values count, were refined after results on those cases had been seen, though nothing was fitted to them."}, "values": {"host_band_gap_eV": 2.64, "stable_charges": [2, 1, 0], "further_charges_may_be_stable": true, "transition_levels": [{"charges": "+2/+1", "above_valence_band_eV": 1.89, "below_conduction_band_eV": 0.75}, {"charges": "+1/0", "above_valence_band_eV": null, "below_conduction_band_eV": null}], "capture_of_a_carrier": {"charge_before": 1, "captures": "hole", "zero_phonon_line_eV": 1.89, "relaxation_energy_eV": 0.32, "mean_phonon_energy_meV": 24, "huang_rhys_factor": 13.3, "classical_barrier_to_nonradiative_capture_eV": 1.88, "emission_peak_if_radiative_eV": 1.56, "emission_width_at_300_K_eV": 0.32}}}, "DD-RSH-CAM": {"method": {"name": "DD-RSH-CAM supercell at one k-point, with the atoms relaxed from where r²SCAN left them after a search in PBEsol, and corrected for its size, with r²SCAN's changes of energy in a larger supercell of 96 atoms", "program": "Our DFT code, after the semilocal runs in VASP 6.6.1, with our own scripts for the search, the relaxations and the size correction", "known_error": "As it's run here, against 31 measured levels of 4d and 5d metals on a site (21 in Si or Ge), this method was 0.17 eV off on average, or 13% of the gap (32% at worst), and mostly too high, where guessing mid-gap is 25% off. Any that it didn't find in the gap (6) count as at its edge. That passed our mark. It gave no value for 2 more. The tests of the method as it's run here weren't blind: the calculation, and our rules for which values count, were refined after results on those cases had been seen, though nothing was fitted to them."}, "values": {"host_band_gap_eV": 3.37, "stable_charges": [2, 1, 0], "transition_levels": [{"charges": "+2/+1", "above_valence_band_eV": 2.21, "below_conduction_band_eV": 1.16}, {"charges": "+1/0", "above_valence_band_eV": 3.2, "below_conduction_band_eV": 0.17}], "capture_of_a_carrier": {"charge_before": 1, "captures": "hole", "zero_phonon_line_eV": 2.21, "relaxation_energy_eV": 0.34, "mean_phonon_energy_meV": 25, "huang_rhys_factor": 13.3, "classical_barrier_to_nonradiative_capture_eV": 2.63, "emission_peak_if_radiative_eV": 1.88, "emission_width_at_300_K_eV": 0.32}}}}, "agreement": "The functionals r²SCAN, HSE06 and DD-RSH-CAM agree that this defect can turn positive (a donor level), and that it is stable at a charge of +2, +1 and 0. A level counts here however deep it is, and needn't dope the crystal. Further charges may be stable in r²SCAN and HSE06. The one level that can be compared is (+2/+1): r²SCAN, HSE06 and DD-RSH-CAM put it 68%, 72% and 66% of the way up their gaps, and differ by 6% of the gap. Levels that aren't settled in r²SCAN and HSE06 are left out of this comparison, and may differ more. These results aren't independent: the hybrids start from r²SCAN's structures and spins, or from each other's, and try no other charge, and r²SCAN takes HSE06's band edges.", "formation_energy_from_the_elements_in_mid_gap": {"about": "The guest comes from its element at 0 K, and any atom that it replaces returns to its own, so no compound limits their chemical potentials. The Fermi level is in the middle of HSE06's gap, and each method has its own lowest charge there. The elements have r²SCAN's structures and magnetic orders in each method, but for weak moments and moves worth under 0.05 eV, and any change that r²SCAN found in a larger supercell is added in each. Unless it's noted otherwise, the r²SCAN and rev-vdW-DF2 values are VASP's, shifted by our DFT code's difference from it on single points in r²SCAN. The HSE06 value comes from the same code and supercells as its levels, with no dispersion forces. The rev-vdW-DF2 value comes from single points in VASP on r²SCAN's structures and spins, at each charge within 0.5 eV of the lowest in r²SCAN. HSE06's and rev-vdW-DF2's formation energies haven't been checked against measurements. HSE06's value rests on elemental Hf, and a hybrid is poorly suited to a metal with partly filled d bands.", "r²SCAN": {"program": "VASP, shifted towards our DFT code", "charge": 2, "energy_eV": 0.97}, "HSE06": {"program": "our DFT code", "charge": 2, "energy_eV": 0.95, "by_charge_with_fermi_level_at_valence_band_top_eV": {"+2": -1.69, "+1": 0.2}}, "rev-vdW-DF2": {"program": "VASP, shifted towards our DFT code", "charge": 2, "energy_eV": 1.1}, "agreement": {"on_the_sign": "they agree", "spread_eV": 0.15, "spread_as_percent_of_the_mean_size": 15}}, "explaining_quantities": {"about": "These are for the first supercell, and the charges that came out stable, except those whose energy is only an estimate. Each functional relaxes from the last one's structure, and stops once it's predicted to gain under 8 meV more (16 in r²SCAN, after its first step), so distances may be a few hundredths of an Å off its own minimum, or still the last one's. One k-point can split bonds that should be equal, by as much as 6% for a soft centre in a narrow gap, and so a splitting of that size doesn't show a real distortion. A guest's move off its site may be false too. Orbitals are Kohn–Sham ones at the supercell's one k-point, which misses the band edges, and count from that functional's own valence-band top with no correction for the cell's charge, so they aren't transition levels. The nearest atoms needn't all be bonded.", "host_band_edges_on_r²SCAN's_structure_with_the_mean_potentials_aligned": {"r²SCAN": {"valence_band_top_eV": 0.0, "conduction_band_bottom_eV": 2.12}, "HSE06": {"valence_band_top_eV": -0.35, "conduction_band_bottom_eV": 2.29}}, "host_static_permittivity_in_r²SCAN_principal_values": [8.8, 8.8, 8.8], "r²SCAN": {"moments_and_shares": "within VASP's atomic spheres", "nearest_atoms_of_the_replaced_atom_Å": {"Se": [2.54, 2.54, 2.54, 2.54]}, "by_charge": {"+2": {"nearest_atoms_Å": {"Se": [2.54, 2.54, 2.55, 2.55]}, "guest_off_its_site_Å": 0.01, "largest_move_of_a_host_atom_Å": 0.13, "the_cell's_moment_μB": 0, "highest_filled_orbital": {"eV": -0.52, "percent_on_the_guest": 0}, "lowest_empty_orbital": {"eV": 2.17, "percent_on_the_guest": 74}}, "+1": {"nearest_atoms_Å": {"Se": [2.57, 2.57, 2.57, 2.57]}, "guest_off_its_site_Å": 0.0, "largest_move_of_a_host_atom_Å": 0.09, "percent_of_the_trapped_carrier_on_the_guest": 76}}}, "HSE06": {"moments_and_shares": "Hirshfeld's and Voronoi's, in our DFT code", "nearest_atoms_of_the_replaced_atom_Å": {"Se": [2.54, 2.54, 2.54, 2.54]}, "by_charge": {"+2": {"nearest_atoms_Å": {"Se": [2.53, 2.53, 2.54, 2.54]}, "guest_off_its_site_Å": 0.01, "largest_move_of_a_host_atom_Å": 0.12, "the_cell's_moment_μB": 0, "highest_filled_orbital": {"eV": -0.55, "percent_on_the_guest": 0}, "lowest_empty_orbital": {"eV": 2.77, "percent_on_the_guest": 56}}, "+1": {"nearest_atoms_Å": {"Se": [2.58, 2.58, 2.58, 2.58]}, "guest_off_its_site_Å": 0.0, "largest_move_of_a_host_atom_Å": 0.08, "the_cell's_moment_μB": 1, "moment_on_the_guest_μB": 0.71, "highest_filled_orbital": {"eV": 2.03, "percent_on_the_guest": 61}, "lowest_empty_orbital": {"eV": 3.24, "percent_on_the_guest": 56}}}}, "DD-RSH-CAM": {"moments_and_shares": "Hirshfeld's and Voronoi's, in our DFT code", "nearest_atoms_of_the_replaced_atom_Å": {"Se": [2.53, 2.53, 2.53, 2.53]}, "by_charge": {"+2": {"nearest_atoms_Å": {"Se": [2.51, 2.52, 2.52, 2.53]}, "guest_off_its_site_Å": 0.01, "largest_move_of_a_host_atom_Å": 0.12, "the_cell's_moment_μB": 0, "highest_filled_orbital": {"eV": -0.56, "percent_on_the_guest": 0}, "lowest_empty_orbital": {"eV": 3.38, "percent_on_the_guest": 55}}, "+1": {"nearest_atoms_Å": {"Se": [2.58, 2.58, 2.58, 2.58]}, "guest_off_its_site_Å": 0.0, "largest_move_of_a_host_atom_Å": 0.09, "the_cell's_moment_μB": 1, "moment_on_the_guest_μB": 0.71, "highest_filled_orbital": {"eV": 2.09, "percent_on_the_guest": 62}, "lowest_empty_orbital": {"eV": 3.85, "percent_on_the_guest": 56}}, "0": {"nearest_atoms_Å": {"Se": [2.61, 2.61, 2.61, 2.61]}, "guest_off_its_site_Å": 0.01, "largest_move_of_a_host_atom_Å": 0.08, "the_cell's_moment_μB": 2, "moment_on_the_guest_μB": 1.33, "highest_filled_orbital": {"eV": 2.85, "percent_on_the_guest": 61}, "lowest_empty_orbital": {"eV": 4.67, "percent_on_the_guest": 20}}}}}, "structure": {"host": {"relaxed_in": "r²SCAN", "relaxed_by": "our DFT code", "cell": {"a": 5.738}, "sites": [["Mg", "1a", 0, 0, 0], ["Zn", "3c", 0, 0.5, 0.5], ["Se", "4e", 0.2562, 0.2562, 0.2562]], "starting_structure": "an ordered model of a disordered alloy, made by putting other elements into a structure from the Materials Project or the Crystallography Open Database and relaxing it with the learned potential PET-OMat"}, "defect_in_r²SCAN": {"supercell_vectors_Å": [[-5.738, -5.738, 5.738], [-5.738, 5.738, 5.738], [-5.738, 0.0, -11.475]], "the_16_nearest_atoms_from_the_guest_by_charge_Å": {"+2": [["Se", 1.48, 1.47, 1.46], ["Se", -1.46, -1.47, 1.47], ["Se", -1.47, 1.47, -1.48], ["Se", 1.47, -1.47, -1.48], ["Zn", -2.91, -2.92, -0.1], ["Zn", -2.92, 0.08, 2.92], ["Zn", 0.11, -2.93, 2.91], ["Zn", 2.93, -2.91, 0.09], ["Zn", -0.05, 2.91, 2.93], ["Zn", -0.09, -2.92, -2.93], ["Zn", -2.94, 2.92, 0.06], ["Zn", 0.07, 2.92, -2.95], ["Zn", 2.94, -0.08, 2.93], ["Zn", 2.94, 0.07, -2.94], ["Zn", -2.94, -0.1, -2.94], ["Zn", 2.95, 2.93, -0.07]], "+1": [["Se", 1.48, 1.51, 1.46], ["Se", -1.48, 1.5, -1.46], ["Se", -1.47, -1.51, 1.47], ["Se", 1.48, -1.52, -1.47], ["Zn", -2.88, 0.04, 2.89], ["Zn", 2.89, 0.03, -2.89], ["Zn", 2.9, -0.05, 2.89], ["Zn", -2.91, -0.05, -2.89], ["Zn", -0.05, -2.91, -2.89], ["Zn", 0.03, 2.9, -2.91], ["Zn", -0.02, 2.91, 2.9], ["Zn", -2.91, -2.91, -0.04], ["Zn", 0.05, -2.92, 2.89], ["Zn", 2.9, -2.92, 0.04], ["Zn", -2.91, 2.91, 0.03], ["Zn", 2.92, 2.91, -0.04]]}}}, "notes": {"on all the methods": ["Charges from +2 to −4 were calculated, in a supercell of 48 atoms whose images lie 9.9 Å apart. There, at one mean-value k-point, away from Γ, VASP relaxed 78 defect structures with PBEsol, and then, with r²SCAN, the best at each charge that the defect held. A relaxation stops, often at its first step in the second functional, once it is predicted to gain under 4 meV more in the first or 8 meV in the second (16 after its first step), and that gain is counted. One that runs out of steps may have up to 50 meV left. The size correction (after Kumagai and Oba) uses a static permittivity of 8.8. Of the structures in PBEsol, 32 began from random distortions, at charges of +2, +1, 0 and −1. Where PBEsol left other forms near the best there, the lowest few were relaxed in r²SCAN too. Last, nine in PBEsol began from the best structure of a nearby charge. That stage, with its finds carried to nearby charges, lowered the first supercell's own state by 0.11 eV at 0.", "Only the nearest neighbours are listed, so longer bonds may be left out.", "Every value leaves out spin–orbit coupling, which in r²SCAN narrows the host's gap by 0.12 eV (6%). It is strong in the 5d shell of Hf, so any level or spin that involves that shell is less sure.", "The host was relaxed with its symmetry kept. On a coarser k-mesh that both codes took, VASP's gap with the supercell's PAW files differs from our DFT code's in HSE06 by −0.017 eV (−0.7%), and in DD-RSH-CAM by −0.040 eV (−1.2%).", "DD-RSH-CAM's share of exact exchange comes from the electronic permittivity in r²SCAN, and wasn't made self-consistent. Fitted to the screening in the random-phase approximation on r²SCAN's bands, its inverse range is 1.21 Å⁻¹.", "The search can still miss a lower structure. In 91 settled defects of a random sample, twelve further random starting structures at each charge that they held lowered the least energy at some Fermi level by over 0.1 eV in 11, in r²SCAN's first supercell. The median of those falls was 0.4 eV (17% of the gap), and the largest 1.9 eV. Counting unstable charges too, 27 of 424 states fell by over 0.1 eV. This record's values include no such further random structures.", "At a charge of 0, the stage with random starts replaced the search's earlier state, for a gain of under 0.5 eV. That earlier state didn't go on to any larger supercell or hybrid, where it could be the lower. ", "To scale any error here, 0.1 eV is 3.8% of this crystal's gap in HSE06. The tests and other runs of ours that the methods' notes cite mostly used earlier builds of the programs."], "on r²SCAN": ["Aligned by the mean electrostatic potential, HSE06's valence-band top lies 0.35 eV below r²SCAN's, and its conduction-band bottom 0.17 eV above r²SCAN's, whose gap is 2.12 eV with the supercell's settings. Unless it is said below, a deep level stays put while those edges move, so its depth changes by that edge's shift.", "With r²SCAN, VASP also relaxed the states that are stable or nearly so in a larger supercell, of 96 atoms whose images lie 14.1 Å apart, and corrected them likewise. That changed their energies by −0.03 eV at +2, −0.03 eV at +1, −0.04 eV at +1 with the electron trapped and −0.01 eV at 0. The results include those changes, while the structures and the relaxation that follows a capture are the first cell's. Any other charge takes the change of the nearest one that was repeated without a trapped carrier. Counting from the valence-band top, the first cell alone gave (+2/+1) at 1.80 eV; (+1/0) not settled.", "At the level (+2/+1) the electron is localised on a single Hf (one with 4 Se neighbours). Its energy is taken from the orbital that it fills, in the distorted cell with that orbital empty, since r²SCAN would spread it out, and moves with the conduction-band bottom from r²SCAN to HSE06. The level (+1/0) isn't given: a further electron may well be held like the one before it, but this method can't show how deeply. It isn't known whether the defect can turn negative.", "At a charge of +2, it has 4 Se at 2.55 Å, where Mg had 4 Se at 2.55 Å. At a charge of +1 the defect has the localised electron. 76% of its orbital is on one Hf. The Hf's 4 bonds to Se, of 2.55 Å, lengthen by 0.03 Å.", "At a charge of 0 it or the atoms near it can rearrange, but the best such structure that was found misses being stable by 0.14 eV where it comes nearest: it has 4 Se at 2.53 to 2.83 Å and 1 Zn at 2.68 Å, where Mg had 4 Se at 2.55 Å, and lies 0.5 Å off the site, and one Zn atom has moved 1.5 Å towards the defect's site.", "These energies put the crystal 14 meV per atom above its competing phases of other formulas, which is within the functional's error, so it is taken as level with them, which narrows the chemical potentials' range or fixes them.", "At a charge of +1 the defect can capture a hole from the valence-band top, which frees 1.79 eV. The atoms then move, by 2.1 amu^½ Å in mass-weighted distance, and give 0.31 eV to phonons, so the emission peaks at 1.48 eV. Of that relaxation, 0.15 eV is the correction for the cell's size, mostly for the ions' polarisation beyond it. The motion and its forces are only those within the cell. By the forces that set off that motion, the phonons' mean energy is 24 meV, and so the Huang–Rhys factor is 13. That makes the band 0.20 eV wide at half its height in the cold, and 0.31 eV at 300 K. The two states' parabolas cross 1.8 eV up, which is the classical barrier to capture without light. Any error in HSE06's gap passes into these energies. Stiff modes rule the phonons' mean energy, so the Huang–Rhys factor is a lower bound. This isn't the light of a transition within Hf's own d or f shells, which wasn't calculated. In our tests of an earlier version of this method in GaN, emission peaks were 0.15 to 0.9 eV too low, or 4 to 26% of its gap.", "At a charge of −4 at least one starting structure didn't settle, or moved atoms too far out for this cell, and is left out. Where Hf has a partly filled d or f shell, its levels are less sure, since r²SCAN misplaces such a shell.", "These further numbers aren't settled. By r²SCAN's own states, at +2, +1, 0, −1, −2, −3 and −4, without the trapped one, (+1/0) lies 0.06 eV below the conduction-band bottom.", "These numbers aren't settled, and are only for information. With the Fermi level at the valence-band top, the formation energy came out at 2.74 eV or less at a charge of 0 and 17.17 eV at −4. A bound isn't a run's energy, but that of the next charge with a weakly bound carrier added.", "With the Fermi level at the valence-band top, the formation energy is 5.75 eV at a charge of −1, 9.03 eV at −2 and 12.72 eV at −3. By these runs those charges are never stable, and in a larger cell the defect may not keep them.", "With the Fermi level less than 0.83 eV above the valence-band top its energy is below zero, so it would form until it had pushed the Fermi level back.", "HSE06 often makes so wide a gap too narrow, by a few tenths of an eV or, in the widest, by over 2 eV, so levels may lie further from one edge or both than is given, and one just inside the true gap may be missed. The edges' error also passes into the formation energies of charged states, and of those with a shallow or localised carrier.", "The chemical potentials rest on energies at 0 K in r²SCAN, by our DFT code, of the elements, the host and any competing phases, each relaxed within its symmetry and searched for lower magnetic states in small cells. Those phases were picked from lists of known and predicted crystals by earlier calculations and learned potentials' estimates, so one may have been missed. Unmeasured cells that seem to be only the host with a little of the guest weren't counted."], "on HSE06": ["Our DFT code then relaxed the perfect cell and ten of the defect's structures in HSE06, on the same lattice. The perfect cell's atoms hardly moved. The valence-band top and the gap of 2.64 eV are HSE06's by our DFT code for the crystal's own cell, whose atoms were relaxed likewise, but on a k-mesh and with its symmetry kept. That hardly changed the gap.", "At each structure's end our DFT code searched for a lower electronic state, with the net spin free. The atoms were held in that search, so it can miss a state that is lower only once they have moved. For the states that count it found none more than 0.03 eV lower.", "At a charge of 0 the defect was also relaxed from the structure and spin that it has in DD-RSH-CAM, which gave no clearly lower state that it holds tightly.", "With r²SCAN, VASP also relaxed the states that are stable or nearly so in a larger supercell, of 96 atoms whose images lie 14.1 Å apart, and corrected them likewise. That changed their energies by −0.03 eV at +2, −0.04 eV at +1 and −0.01 eV at 0. HSE06 wasn't run in that cell, and its energies at those charges are given the same changes. Any other charge takes the change of the nearest one that was repeated without a trapped carrier. Where its own electron is spread and not trapped, that state takes the change of the one without it.", "As the Fermi level rises through the gap, the defect's charge goes from +2 to +1, then 0. (+2/+1) lies 1.89 eV above the valence-band top and 0.75 eV below the conduction-band bottom. (+1/0) isn't settled: at a charge of 0, a further electron may well be held like the one before it, but this method can't show by how much. It isn't known whether the defect can turn negative.", "Counting from the valence-band top, the study from r²SCAN's energies, in the same gap, has (+2/+1) at 1.79 eV; (+1/0) not settled. That study's energy at a charge of +1 isn't plain r²SCAN's, whose self-interaction tends to spread a carrier. The trapped electron's energy is taken from its orbital, as calculated in the same structure without that carrier.", "At a charge of +2, it has 4 Se at 2.54 Å, where Mg had 4 Se at 2.55 Å. At a charge of +1, with one unpaired electron and 71% of the atoms' spin on one Hf, it has 4 Se at 2.58 Å, where Mg had 4 Se at 2.55 Å.", "At a charge of 0 it can rearrange, but the best such structure that was found misses being stable by 0.14 eV where it comes nearest: it has 4 Se at 2.53 to 2.79 Å and 1 Zn at 2.69 Å, where Mg had 4 Se at 2.55 Å, and lies 0.5 Å off the site, and one Zn atom has moved 1.4 Å towards the defect's site.", "The defect's own relaxation in HSE06 gained 0.01 eV at +2, 0.01 eV at +1, 0.03 eV at 0, 0.01 eV at −1, 0.03 eV at −2, 0.01 eV at −3 and 0.03 eV at −4. With self-interaction taken out, the study in r²SCAN traps an electron 0.85 eV from the conduction-band bottom, at a charge of +1. Methods can differ by half an eV or more on such a carrier, even on one structure.", "At a charge of +1 the defect can capture a hole from the valence-band top, which frees 1.89 eV. The atoms then move, by 2.1 amu^½ Å in mass-weighted distance, and give 0.32 eV to phonons, so the emission peaks at 1.56 eV. Of that relaxation, 0.14 eV is the correction for the cell's size, mostly for the ions' polarisation beyond it. The motion and its forces are only those within the cell. By the forces that set off that motion, the phonons' mean energy is 24 meV, and so the Huang–Rhys factor is 13. That makes the band 0.21 eV wide at half its height in the cold, and 0.32 eV at 300 K. The two states' parabolas cross 1.9 eV up, which is the classical barrier to capture without light. Any error in HSE06's gap passes into these energies. Stiff modes rule the phonons' mean energy, so the Huang–Rhys factor is a lower bound. This isn't the light of a transition within Hf's own d or f shells, which wasn't calculated. This hybrid's light, as it's calculated here, wasn't checked against measurement.", "At a charge of −4 at least one starting structure didn't settle, or moved atoms too far out for this cell, and is left out. Where Hf has a partly filled d or f shell, its levels are less sure, since its starting structures and spins come from semilocal functionals, and a hybrid too can misplace such a shell.", "These further numbers aren't settled. By HSE06's own states, at +2, +1, 0, −1, −2, −3 and −4, (+1/0) lies 0.12 eV inside the conduction band.", "HSE06 often makes so wide a gap too narrow, by a few tenths of an eV or, in the widest, by over 2 eV, so levels may lie further from one edge or both than is given, and one just inside the true gap may be missed."], "on DD-RSH-CAM": ["Our DFT code then relaxed the perfect cell and ten of the defect's structures in DD-RSH-CAM, on the same lattice. The perfect cell's atoms moved by up to 0.02 Å, which gained 0.03 eV, and the defect's structures were given the same moves beforehand. The valence-band top and the gap of 3.37 eV are DD-RSH-CAM's by our DFT code for the crystal's own cell, whose atoms were relaxed likewise, but on a k-mesh and with its symmetry kept. That widened the gap by 0.01 eV. DD-RSH-CAM's share of exact exchange falls from 100% at short range to 17% at long range, which is the inverse of the crystal's electronic permittivity, and is half way between at 0.4 Å.", "At each structure's end our DFT code searched for a lower electronic state, with the net spin free. The atoms were held in that search, so it can miss a state that is lower only once they have moved. For the states that count it found none more than 0.03 eV lower.", "With r²SCAN, VASP also relaxed the states that are stable or nearly so in a larger supercell, of 96 atoms whose images lie 14.1 Å apart, and corrected them likewise. That changed their energies by −0.03 eV at +2, −0.04 eV at +1 and −0.01 eV at 0. DD-RSH-CAM wasn't run in that cell, and its energies at those charges are given the same changes. Any other charge takes the change of the nearest one that was repeated without a trapped carrier. Where its own electron is spread and not trapped, that state takes the change of the one without it.", "As the Fermi level rises through the gap, the defect's charge goes from +2 to +1, then 0. (+2/+1) lies 2.21 eV above the valence-band top and 1.16 eV below the conduction-band bottom. (+1/0) lies 3.20 eV above the valence-band top and 0.17 eV below the conduction-band bottom. No negative state was found to be stable in the gap (though the crossing (0/−1) lies only 0.03 eV inside the conduction band).", "Counting from the valence-band top, the study from r²SCAN's energies, in HSE06's gap of 2.6 eV, has (+2/+1) at 1.79 eV; (+1/0) not settled. That puts (+2/+1) 0.85 eV below HSE06's conduction-band bottom. That study's energy at a charge of +1 isn't plain r²SCAN's, whose self-interaction tends to spread a carrier. The trapped electron's energy is taken from its orbital, as calculated in the same structure without that carrier.", "At a charge of +2, it has 4 Se at 2.52 Å, where Mg had 4 Se at 2.53 Å. At a charge of +1, with one unpaired electron and 72% of the atoms' spin on one Hf, it has 4 Se at 2.58 Å, where Mg had 4 Se at 2.53 Å. At a charge of 0, with two unpaired electrons and 67% of the atoms' spin on one Hf, it has 4 Se at 2.61 Å, where Mg had 4 Se at 2.53 Å.", "At a charge of −2 it can rearrange, but the best such structure that was found misses being stable by 0.64 eV where it comes nearest: it has 4 Se at 2.46 to 2.77 Å and 2 Zn at 2.73 Å, where Mg had 4 Se at 2.53 Å, and lies 0.6 Å off the site, and 2 Zn atoms have moved 1.3 Å towards the defect's site.", "The defect's own relaxation in DD-RSH-CAM gained 0.01 eV at +2, 0.01 eV at +1, 0.01 eV at 0, 0.05 eV at −1, 0.07 eV at −2, 0.07 eV at −3 and 0.10 eV at −4. With self-interaction taken out, the study in r²SCAN traps an electron 0.85 eV from the conduction-band bottom, at a charge of +1. Methods can differ by half an eV or more on such a carrier, even on one structure.", "At a charge of +1 the defect can capture a hole from the valence-band top, which frees 2.21 eV. The atoms then move, by 2.2 amu^½ Å in mass-weighted distance, and give 0.34 eV to phonons, so the emission peaks at 1.88 eV. Of that relaxation, 0.14 eV is the correction for the cell's size, mostly for the ions' polarisation beyond it. The motion and its forces are only those within the cell. By the forces that set off that motion, the phonons' mean energy is 25 meV, and so the Huang–Rhys factor is 13. That makes the band 0.22 eV wide at half its height in the cold, and 0.32 eV at 300 K. The two states' parabolas cross 2.6 eV up, which is the classical barrier to capture without light. Any error in DD-RSH-CAM's gap passes into these energies. Stiff modes rule the phonons' mean energy, so the Huang–Rhys factor is a lower bound. This isn't the light of a transition within Hf's own d or f shells, which wasn't calculated. This hybrid's light, as it's calculated here, wasn't checked against measurement.", "At a charge of −4 at least one starting structure didn't settle, or moved atoms too far out for this cell, and is left out. Where Hf has a partly filled d or f shell, its levels are less sure, since its starting structures and spins come from semilocal functionals, and a hybrid too can misplace such a shell."]}, "run_times": ["HSE06 single point, with a search for lower states, in our DFT code, 2 runs (48 atoms): 69 to 113 s each on 8 vCPUs (AMD EPYC).", "HSE06 relaxation, with a search for lower states, in our DFT code, 11 runs (48 atoms): 54 to 925 s each on 8 vCPUs (AMD EPYC, Intel Xeon).", "HSE06 band edges of the host in our DFT code (8 atoms): 8 s on 16 vCPUs (AMD EPYC).", "HSE06 relaxation of the host's own cell in our DFT code (8 atoms): 14 s on 8 vCPUs (AMD EPYC).", "HSE06 band edges of the host in our DFT code (8 atoms): 13 s on 8 vCPUs (AMD EPYC).", "DD-RSH-CAM single point, with a search for lower states, in our DFT code, 2 runs (48 atoms): 90 to 151 s each on 8 vCPUs (AMD EPYC).", "DD-RSH-CAM relaxation, with a search for lower states, in our DFT code, 11 runs (48 atoms): 108 to 1,434 s each on 8 vCPUs (AMD EPYC, Intel Xeon).", "DD-RSH-CAM band edges of the host in our DFT code (8 atoms): 13 s on 16 vCPUs (AMD EPYC).", "DD-RSH-CAM relaxation of the host's own cell in our DFT code (8 atoms): 32 s on 8 vCPUs (Intel Xeon).", "DD-RSH-CAM band edges of the host in our DFT code (8 atoms): 18 s on 8 vCPUs (Intel Xeon).", "HSE06 single point of a reference in our DFT code, 2 runs (2 atoms): 17 to 21 s each on 8 vCPUs (AMD EPYC).", "r²SCAN single point, with a search for lower states, in our DFT code, 3 runs (48 atoms): 40 to 149 s each on 8 vCPUs (AMD EPYC, Intel Xeon).", "r²SCAN single point of a reference in our DFT code, 2 runs (2 atoms): 3 to 7 s each on 8 vCPUs (AMD EPYC)."]}